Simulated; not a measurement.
{"formula": "TiPd5In4", "space_group": "P4/mmm", "property": "electric field gradients and quadrupole couplings", "method": {"name": "r²SCAN", "program": "dft", "known_error": "In our tests on 74 crystals, 83 quadrupole couplings of various elements lay typically 10% from the measured ones, and within 25% four times in five, though small ones can be far off."}, "notes": ["Spin–orbit coupling is left out, which can move the gradients at and beside In. In our tests it moved some heavy elements' by next to nothing, and Bi's in Bi₂Se₃ by over half."], "caution": "Some of these results are doubtful; see the notes after them.", "structure": {"cell": {"a": 3.267, "c": 16.044}, "sites": [["Ti", "1a", 0, 0, 0], ["Pd", "1d", 0.5, 0.5, 0.5], ["Pd", "2h", 0.5, 0.5, 0.087], ["Pd", "2h", 0.5, 0.5, 0.2978], ["In", "2g", 0, 0, 0.1933], ["In", "2g", 0, 0, 0.3979]], "relaxed_in": "r²SCAN", "starting_structure": "a calculated one from the Alexandria database"}, "values": {"sites": null}, "ground_state": {"method": "r²SCAN", "program": "dft", "energy_above_hull_meV_per_atom": 14, "magnetic_order": "none"}, "notes_on_the_results": {"notes": ["The gradients are for atoms at rest. Vzz is the tensor's principal value of largest size, in 10²¹ V/m², and η its asymmetry. C_Q is the size of eQVzz/h, for ¹¹⁵In, which has spin 9/2 and Q = +772 mb (Stone, IAEA, INDC(NDS)-0833, 2021). A site's number counts its element's sites in the structure's order. None is given as a value, since a gradient at In didn't settle.", "At In1, Vzz = −7.20 along c (towards a neighbouring Ti) and η = 0, so ¹¹⁵In has C_Q = 134 MHz and its highest NQR line at 22.4 MHz.", "The gradient at In2 didn't settle, since its Vzz of about +0.14 changes by 0.10 on a coarser mesh of k-points.", "By Löwdin's projections, In1's p orbital along the axis of Vzz holds 0.85 electrons, and the two across it 0.71 each on average. These counts move charge from anions to cations, so they compare only between sites with like neighbours, and to about 0.03 electron. In our tests an imbalance of under 0.2 electron followed the gradient poorly.", "Vzz at other sites: Ti +1.45, Pd1 −0.55, Pd2 −5.72, Pd3 +0.12.", "At another element's site that isn't called unsure, a coarser mesh of k-points may change the gradient by up to a quarter, or by 0.04 × 10²¹ V/m² where it is small."]}, "run_times": {"this_property": ["r²SCAN single point with electric field gradients, 2 runs (10 atoms): 12 s (1,176 k-points) and 18 s (2,352 k-points) on 16 vCPUs (AMD EPYC).", "r²SCAN single point (10 atoms, 484 k-points): 26 s on 4 vCPUs (AMD EPYC).", "Together these used 9.7 vCPU-minutes."]}}